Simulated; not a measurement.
{"formula": "Zn2Ge2AsP3", "space_group": "C2", "property": "point defect", "of": {"defect": "O on As's site"}, "method": {"name": "r²SCAN supercell at one k-point, searched from several starting structures in PBEsol, corrected for its size, and set against HSE06's band edges", "program": "VASP 6.6.1, with our DFT code for the band edges and the permittivity, and pydefect 0.10.1 for the correction", "known_error": "Twenty donors' levels were 0.15 eV from measured ones on average, but the seven deeper than 0.1 eV were 0.4 off and the worst 1.4; formation energies were 0.5 eV off for Schottky and Frenkel pairs, nearly all in halides, and a like calculation of neutral oxygen vacancies was 0.8 eV off."}, "notes": ["Charges from +1 to −1 were calculated, in a supercell of 48 atoms whose images lie 10.2 Å apart. There, at one mean-value k-point, away from Γ, VASP relaxed eleven defect structures with PBEsol, and then, with r²SCAN, the best at each charge that the defect held. A relaxation stops, often at its first step in the second functional, once it is predicted to gain under 4 meV more in the first or 8 meV in the second, and that gain is counted. One that runs out of steps may have up to 50 meV left. The size correction (after Kumagai and Oba) uses a static permittivity of 12.6 to 13.0 by axis.", "O₂ is taken as no richer than at 1000 K and 1 bar, and all else is at 0 K.", "Only the nearest neighbours are listed, so longer bonds may be left out.", "The remaining notes are on the crystal's structure and ground state.", "The gap in r²SCAN is typically 20 to 30% too narrow, by our tests."], "values": {"host_band_gap_eV": 1.8, "stable_charges": [1, -1], "further_charges_may_be_stable": true, "transition_levels": [{"charges": "+1/-1", "above_valence_band_eV": 0.77, "below_conduction_band_eV": 1.03}], "formation_energy_with_fermi_level_at_valence_band_top_eV": {"+1": 1.36, "0": 2.14, "-1": 2.9}, "formation_energy_with_fermi_level_in_mid_gap_eV": 2.0, "growth_for_these_energies": {"favours_the_defect": "most", "chemical_potentials_from_elements_at_0_K_eV": {"O": -3.29, "As": -0.4}, "in_equilibrium_with": ["elemental Ge", "solid ZnGeAs₂ from the Materials Project", "solid ZnGeP₂ from the Materials Project", "solid Zn₃P₂ from the Materials Project", "solid Zn₃(PO₄)₂ from the Materials Project"]}, "capture_of_a_carrier": {"charge_before": 1, "captures": "electron", "zero_phonon_line_eV": 1.02, "relaxation_energy_eV": 0.66, "mean_phonon_energy_meV": 13, "huang_rhys_factor": 52.0, "classical_barrier_to_nonradiative_capture_eV": 0.05, "emission_peak_if_radiative_eV": null, "emission_width_at_300_K_eV": null}}, "structure": {"cell": {"a": 12.142, "b": 5.493, "c": 5.511, "beta": 116.76}, "sites": [["Zn", "4c", 0.1291, 0, 0.8699], ["Ge", "4c", 0.1263, 0.5134, 0.381], ["As", "2a", 0, 0.2564, 0], ["P", "2b", 0, 0.7553, 0.5], ["P", "4c", 0.2501, 0.2594, 0.7441]], "relaxed_in": "r²SCAN", "starting_structure": "a calculated one from the Open Quantum Materials Database"}, "ground_state": {"method": "r²SCAN", "program": "our DFT code", "energy_above_hull_meV_per_atom": 4, "magnetic_order": "none"}, "notes_on_the_results": {"notes": ["Aligned by the mean electrostatic potential, HSE06's valence-band top lies 0.26 eV below r²SCAN's, and its conduction-band bottom 0.17 eV above r²SCAN's, whose gap is 1.36 eV with the supercell's settings. Unless it is said below, a deep level stays put while those edges move, so its depth changes by that edge's shift.", "The level (+1/−1) takes more than one electron at once, but there the charge 0 lies 0.01 eV higher, so near that a negative U isn't shown.", "At a charge of +1, it has 2 Ge at 1.89 Å, where As had 2 Ge at 2.42 Å and 2 Zn at 2.44 Å (of which 2 Zn are now 2.94 to 3.04 Å away), and lies 0.6 Å off the site. At a charge of −1, it has 1 Ge at 1.83 Å and 2 Zn at 2.07 Å, where As had 2 Ge at 2.42 Å and 2 Zn at 2.44 Å (of which 1 Ge is now 2.89 Å away), and lies 0.8 Å off the site.", "These energies put the crystal 4 meV per atom above its competing phases of other formulas, which is within the functional's error, so it is taken as level with them, which narrows the chemical potentials' range or fixes them.", "At a charge of +1 the defect can capture an electron from the conduction-band bottom, which frees 1.02 eV. The atoms then move, by 8.4 amu^½ Å in mass-weighted distance, and give 0.66 eV to phonons, so the emission peaks at 0.36 eV. Of that relaxation, 0.02 eV is the correction for the cell's size, mostly for the ions' polarisation beyond it. The motion and its forces are only those within the cell. By the forces that set off that motion, the phonons' mean energy is 13 meV, and so the Huang–Rhys factor is 52. That makes the band 0.22 eV wide at half its height in the cold, and 0.44 eV at 300 K. The two states' parabolas cross 0.05 eV up, which is the classical barrier to capture without light. Any error in HSE06's gap passes into these energies. This capture is at the level (+1/0), 0.78 eV above the valence-band top and 1.02 eV below the conduction-band bottom. That isn't among the levels above, since the state at a charge of 0 misses being stable by 0.01 eV where it comes nearest. In that state, with one unpaired electron and 44% of the atoms' spin on one Ge, it has 1 Ge at 1.86 Å and 2 Zn at 2.11 Å, where As had 2 Ge at 2.42 Å and 2 Zn at 2.44 Å (of which 1 Ge is now 2.80 Å away), and lies 0.5 Å off the site. Stiff modes rule the phonons' mean energy, so the Huang–Rhys factor is a lower bound. By these energies so much of what the capture frees goes to phonons that it would hardly give light, so its peak and width are only for information. In our tests in GaN, this method's emission peaks were 0.15 to 0.9 eV too low."]}, "run_times": {"this_property": ["Our DFT code, r²SCAN single point (8 atoms, 60 k-points): 5 s on 4 vCPUs (AMD EPYC 9R45).", "Our DFT code, HSE06 single point with band energies (8 atoms, 5×5×5 k-mesh, bands at 4 k-points): 97 s on 16 vCPUs (AMD EPYC).", "Our DFT code, r²SCAN single point with band energies (8 atoms, 128 k-points, bands at 4 k-points): 7 s on 4 vCPUs (AMD EPYC 9R45).", "Our DFT code, r²SCAN DFPT Γ-point phonons, permittivity and Born charges with their ground state (8 atoms, 96 k-points, 384-point k-mesh for the density and further k-points of its own for the field's response): 97 s on 16 vCPUs (AMD EPYC).", "pydefect, finite-size charge corrections, 11 runs: 1 to 3 s each on 4 vCPUs (AMD EPYC), summing to 21 s.", "Its runs, timed or not, include those on the perfect crystal, and any on an element, but not those behind its hull of competing phases."]}}